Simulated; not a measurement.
{"formula": "AgCuCdSiSe4", "space_group": "I-4", "property": "point defect", "of": {"defect": "Cr on Cu's site"}, "method": {"name": "r²SCAN supercell at one k-point, searched from several starting structures in PBEsol, corrected for its size, and set against HSE06's band edges", "program": "VASP 6.6.1, with our DFT code for the band edges and the permittivity, and pydefect 0.10.1 for the correction", "known_error": "Twenty-nine levels of Ti to Cu, nearly all in tetrahedral semiconductors, were 0.2 eV from measured ones on average, but both in gaps of over 3.5 eV were 0.8 too high; formation energies were 0.5 eV off for Schottky and Frenkel pairs, nearly all in halides, and a like calculation of neutral oxygen vacancies was 0.8 eV off."}, "notes": ["Charges from +3 to −3 were calculated, in a supercell of 48 atoms whose images lie 10.8 Å apart. There, at one mean-value k-point, away from Γ, VASP relaxed 42 defect structures with PBEsol, and then, with r²SCAN, the best at each charge that the defect held. A relaxation stops, often at its first step in the second functional, once it is predicted to gain under 4 meV more in the first or 8 meV in the second, and that gain is counted. One that runs out of steps may have up to 50 meV left. The size correction (after Kumagai and Oba) uses a static permittivity of 10.1 to 11.6 by axis.", "Where Cr has a partly filled d or f shell, its levels are less sure, since r²SCAN misplaces such a shell.", "Only the nearest neighbours are listed, so longer bonds may be left out.", "The remaining notes are on the crystal's structure and ground state.", "r²SCAN puts Cu's and Ag's filled d levels too high, so such a compound's gap is typically 0.6 to 1.1 eV too narrow, and can close."], "caution": "Some of these results are doubtful; see the notes after them.", "structure": {"cell": {"a": 5.832, "c": 11.269}, "sites": [["Ag", "2a", 0, 0, 0], ["Cu", "2b", 0, 0, 0.5], ["Cd", "2c", 0, 0.5, 0.25], ["Si", "2d", 0, 0.5, 0.75], ["Se", "8g", 0.2054, 0.2622, 0.6265]], "relaxed_in": "r²SCAN", "starting_structure": "a calculated one from the Open Quantum Materials Database"}, "values": {"host_band_gap_eV": 1.37, "stable_charges": [1, 0], "further_charges_may_be_stable": true, "transition_levels": [{"charges": "+1/0", "above_valence_band_eV": 0.95, "below_conduction_band_eV": 0.42}], "formation_energy_with_fermi_level_at_valence_band_top_eV": {"+1": 0.66, "0": 1.61}, "formation_energy_with_fermi_level_in_mid_gap_eV": 1.35, "growth_for_these_energies": {"favours_the_defect": "most", "chemical_potentials_from_elements_at_0_K_eV": {"Cr": -1.36, "Cu": -0.07}, "in_equilibrium_with": ["the phases into which the crystal would decompose, in its place", "elemental Ag", "solid Ag₈SiSe₆ from Alexandria", "solid Cu₃SiSe₄ from OQMD", "solid SiSe₂ (structure by analogy)", "solid CuCr₂Se₄ from the Materials Project"]}, "unpaired_electrons": {"+1": 4, "0": 5}, "capture_of_a_carrier": {"charge_before": 0, "captures": "hole", "zero_phonon_line_eV": 0.95, "relaxation_energy_eV": 0.13, "mean_phonon_energy_meV": null, "huang_rhys_factor": null, "classical_barrier_to_nonradiative_capture_eV": null, "emission_peak_if_radiative_eV": 0.82, "emission_width_at_300_K_eV": 0.19}}, "ground_state": {"method": "r²SCAN", "program": "our DFT code", "energy_above_hull_meV_per_atom": 12, "magnetic_order": "none"}, "notes_on_the_results": {"notes": ["Aligned by the mean electrostatic potential, HSE06's valence-band top lies 0.55 eV below r²SCAN's, and its conduction-band bottom 0.17 eV above r²SCAN's, whose gap is 0.66 eV with the supercell's settings. Unless it is said below, a deep level stays put while those edges move, so its depth changes by that edge's shift.", "It isn't clear whether one of its orbitals shifts with a band edge from r²SCAN to HSE06, which leaves its level (+2/+1) unsettled.", "At a charge of +2, with three unpaired electrons and 80% of the atoms' spin on one Cr, it has 4 Se at 2.48 Å, where Cu had 4 Se at 2.41 Å. At a charge of +1, with four unpaired electrons and 93% of the atoms' spin on one Cr, it has 4 Se at 2.48 to 2.52 Å, where Cu had 4 Se at 2.41 Å. At a charge of 0, with five unpaired electrons and 93% of the atoms' spin on one Cr, it has 4 Se at 2.52 Å, where Cu had 4 Se at 2.41 Å.", "These energies put the crystal 12 meV per atom above its competing phases of other formulas, which is within the functional's error, so it is taken as level with them, which narrows the chemical potentials' range or fixes them.", "At a charge of 0 the defect can capture a hole from the valence-band top, which frees 0.95 eV. The atoms then move, by 2.4 amu^½ Å in mass-weighted distance, and give 0.13 eV to phonons, so the emission peaks at 0.82 eV. Of that relaxation, 0.05 eV is the correction for the cell's size, mostly for the ions' polarisation beyond it. The motion and its forces are only those within the cell. They relax too little within the cell for the phonons' energy to be told from noise, but by a classical estimate the band is 0.19 eV wide at half its height at 300 K. As it came, that energy is 29 meV, for a Huang–Rhys factor of 4.4, which is only for information. The two states' parabolas cross 1.3 eV up, which is the classical barrier to capture without light. Any error in HSE06's gap passes into these energies. This isn't the light of a transition within Cr's own d or f shells, which wasn't calculated. With so little relaxation the barrier can't be told from noise either. In our tests in GaN, this method's emission peaks were 0.15 to 0.9 eV too low.", "The energy at a charge of +2 turns on whether one of its orbitals shifts with a band edge from r²SCAN to HSE06, so neither that nor its levels are settled. Whether a charge more positive than +1 is stable isn't known, since that turns on an energy that this method can't give.", "These numbers aren't settled, and are only for information. With the Fermi level at the valence-band top, the formation energy came out at 2.17 eV at a charge of +3 and 0.47 eV at +2. Counted from the valence-band top, the runs put the level (+2/+1) at 0.19 eV.", "With the Fermi level at the valence-band top, the formation energy is 5.24 eV at a charge of −1, 7.39 eV at −2 and 10.47 eV at −3. By these runs those charges are never stable, and in a larger cell the defect may not keep them."]}, "run_times": {"this_property": ["Our DFT code, r²SCAN single point (8 atoms, 4×4×4 k-mesh): 8 s on 4 vCPUs (AMD EPYC).", "Our DFT code, HSE06 single point with band energies (8 atoms, 75 k-points, bands at 1 k-point): 58 s on 16 vCPUs (AMD EPYC).", "Our DFT code, r²SCAN single point with band energies (8 atoms, 5×5×5 k-mesh, bands at 4 k-points): 15 s on 4 vCPUs (AMD EPYC).", "Our DFT code, r²SCAN DFPT Γ-point phonons, permittivity and Born charges with their ground state (8 atoms, 200 k-points, further k-points of its own for the field's response): 75 s on 16 vCPUs (AMD EPYC).", "pydefect, finite-size charge corrections, 49 runs: 2 to 3 s each on 4 vCPUs (AMD EPYC), summing to 1.9 min.", "Its runs, timed or not, include those on the perfect crystal, and any on an element, but not those behind its hull of competing phases."]}}